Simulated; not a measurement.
{"formula": "Y2Pd", "space_group": "I4/mmm", "property": "plasma frequency and Fermi velocity", "method": {"name": "r²SCAN", "program": "The DFT code and BoltzTraP2 26.3.1", "known_error": "In our tests on 28 metals, its plasma frequencies missed the measured ones by 13% in the median and were mostly too high, most of all in the magnets Fe and FeSn, at 1.7 and 2.6 times the measured."}, "notes": ["BoltzTraP2 interpolated the bands from 244 irreducible k-points. The sums over the Fermi surface are at 300 K, without spin–orbit coupling. The plasma frequency is Drude's, unscreened. All electrons are taken to have one mean free path λ, which isn't calculated. Correlations that make electrons heavier are left out.", "These are the figures of the magnetic order that is given, and can change much with that order.", "The remaining notes are on the crystal's structure and ground state.", "r²SCAN can give a metal moments that are too large, or that the real one lacks, and can choose the wrong order."], "caution": "The crystal's structure or ground state is in some doubt; see the notes after the results.", "values": {"plasma_frequency_eV": 4.22, "rms_fermi_velocity_1e5_m_per_s": 5.17, "resistivity_times_mean_free_path_1e-16_ohm_m2": 14.8, "lowest_plasma_frequency_eV": 4.04, "highest_plasma_frequency_eV": 4.31, "resistivity_times_mean_free_path_along_best_axis_1e-16_ohm_m2": 13.9, "resistivity_times_mean_free_path_along_worst_axis_1e-16_ohm_m2": 17.1, "spin_polarisation_of_current_percent": 2}, "structure": {"cell": {"a": 3.572, "c": 11.878}, "sites": [["Y", "4e", 0, 0, 0.3584], ["Pd", "2a", 0, 0, 0]], "relaxed_in": "r²SCAN", "starting_structure": "a calculated one from the Alexandria database"}, "ground_state": {"method": "r²SCAN", "program": "dft", "energy_above_hull_meV_per_atom": 66, "magnetic_order": "ferromagnetic", "kind_of_order_is_decided_in_this_method": false}, "notes_on_the_results": {"notes": ["The plasma frequency is 4.31 eV in the ab plane and 4.04 along c, with a root mean square of 4.22.", "The resistivity times λ is 13.9 × 10⁻¹⁶ Ω m² in the ab plane and 17.1 along c, with a harmonic mean of 14.8.", "The mean plasma frequency is 3.01 eV for the majority spin and 2.96 eV for the minority spin, which add in squares. In these sums the two spins have 0.35 and 0.29 states per eV and atom, with root-mean-square velocities of 4.98 and 5.39 × 10⁵ m/s. With one relaxation time, the current's spin polarisation is 2%, in favour of the majority spin.", "The remaining notes are on the crystal's structure and ground state.", "Another structure of this formula, one built by analogy with a form of Y₂Pt, in space group Pnma, lies 62 meV per atom below the crystal.", "The magnetic order is undecided, since the lowest states are too close to rank with confidence."]}, "run_times": {"this_property": ["r²SCAN single point with band energies (3 atoms, 3,200 k-points, bands at 100 k-points, spin-polarised): 42 s on 4 vCPUs (Intel Xeon).", "r²SCAN single point with band energies, 2 runs (3 atoms, 3,200 k-points, spin-polarised): 17 s (bands at 320 k-points) and 21 s (bands at 244 k-points) on 16 vCPUs (Intel Xeon).", "BoltzTraP2, band interpolation and Boltzmann transport, 2 runs (3 atoms, 7 bands): 8 s (100 irreducible k-points) and 8 s (244 irreducible k-points) on 4 vCPUs (AMD EPYC).", "Together these used 14 vCPU-minutes."]}}